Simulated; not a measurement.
{"material": "Hf0.5Zr0.5O2 with Ga on 9.38% of the cation sites and V on 9.38% of the cation sites, stress-free", "series": ["Hf0.5Zr0.5O2 with 3 X on cation sites and 3 V on cation sites, in a cell of 32 formula units, stress-free: the element X changes", "Hf0.5Zr0.5O2 with n Ga on cation sites and n V on cation sites, in a cell of 32 formula units, stress-free: the number n changes", "Fluorite oxides with 3 Ga on cation sites and 3 V on cation sites, in a cell of 32 formula units, stress-free: the host changes"], "method": "Plane-wave PAW DFT in our DFT code, with static nuclei, in a neutral periodic cell of 32 formula units, Hf13Zr13Ga3V3O64. Structures were searched with the learned potential PET-MAD, which also proposed the steps, and relaxed on r²SCAN+rVV10's forces at the k-point (¼, ¼, ¼). Values in r²SCAN, PBEsol and LDA are each relaxed again in that functional, on its own lattice, and HSE06's are single points on the r²SCAN+rVV10 structures. Energies, gaps and charges are taken on four k-points that include Γ, after a search for lower electronic states, which also tries spin in the main method, and in the others if the gap is narrow. A gap is between the last filled and the first empty level there, a defect's included. The smooth cutoff is centred at 570 eV, or 510 eV in HSE06. The cell's edges are free and its angles held, but for the monoclinic phase's own. The polar phase's long axis is a, its polar and spacer layers alternate along b, and its polar axis is c. Space groups are those of the pure oxides. Each phase was tested for a plateau by relaxing its atoms further, towards 0.001 eV/Å, and then its cell if they moved, and any fall of over 0.5 meV per formula unit was kept. The cations are in one fixed quasi-random arrangement. Coordinations are Hoppe's effective ones, with their weighted bond lengths. The search for the tetragonal phase leans against forms in which Hf and Zr lose their eighth bond, and of two searches for a sevenfold phase, one that keeps it whole is preferred to one that half collapses. Two cells' levels are lined up by the mean electrostatic potential at their O atoms. There is no vibrational, surface or interface energy.", "known_errors": ["The checks against measurements give mean differences, for r²SCAN+rVV10 unless another method is named. Our marks were set beforehand. A value's is in brackets, and changes between compositions or stresses have to be within 50% of their size, with 80% going the right way.", "The polar phase's lattice constants, against measured ones of HfO2 with Ce, Y or Zr and of ZrO2: 0.6% off on 16 values (mark 1%). This met our marks.", "The HSE06 gap, against a film of Hf0.5Zr0.5O2: 6% too high on 1 value (mark 10%). This met our marks.", "The tetragonal phase's energy over the monoclinic's at 0 K, against the heats of that change in hot HfO2 and ZrO2: 28% too high on 2 values (mark 30%); the change is 98% off. This missed our marks.", "Whether the dopants with which one lab found a high remanent polarisation (Y, La, Sr, Ba, Nd, Sm and Er) favour polar over monoclinic HfO2, at 6.25%, more than those with a low one (Al, Ga, In, Mg, Co and Ni): 42 of 42 pairs go the right way. This met our marks. The order within either group wasn't tested.", "Which way HfO2's phases move with more Y, Sr, Ba, Mg or Ce, against experiment: 5 of 6 go the right way. This met our marks. The wrong one is Mg's.", "Other dopants weren't checked, nor the effects of vacancies or strain.", "VASP's r²SCAN+rVV10 differs by 6% on 23 energies (of 36 meV per formula unit on average).", "In undoped crystals, on 33 energies (of 47 meV per formula unit on average), the differences from the RPA are 6% for r²SCAN+rVV10, 33% for r²SCAN, 13% for PBEsol, 35% for LDA and 50% for HSE06.", "A doped cell's stress-free phases are searched twice, the second time harder. So a lower form may remain.", "Another quasi-random arrangement of the dopants changed 84 energies between phases by 24% on average, and 28 meV per formula unit at most."], "doubts": ["Some of these results are doubtful; see the notes after them."], "energy_over_the_polar_phase_meV_per_formula_unit": {"monoclinic (P2₁/c)": {"r²SCAN+rVV10": -33.6, "PBEsol": -45.0, "LDA": -33.0, "HSE06": -57.3, "methods_agree_on_the_sign": "yes among these, but the polar phase isn't kept in r²SCAN"}, "antipolar orthorhombic (Pbca)": {"r²SCAN+rVV10": 35.4, "PBEsol": 32.7, "LDA": 23.7, "HSE06": 58.6, "methods_agree_on_the_sign": "yes among these, but the polar phase isn't kept in r²SCAN"}, "tetragonal (P4₂/nmc)": {"r²SCAN+rVV10": -39.0, "PBEsol": -36.0, "LDA": -35.6, "HSE06": -45.5, "methods_agree_on_the_sign": "yes among these, but the polar phase isn't kept in r²SCAN"}}, "lowest_of_these": {"r²SCAN+rVV10": "tetragonal", "PBEsol": "monoclinic", "LDA": "tetragonal", "HSE06": "monoclinic"}, "r²SCAN+rVV10_over_the_polar_phase_in_two_other_quasi_random_arrangements_searched_once_meV_per_formula_unit": ["no polar phase was found", "no polar phase was found"], "changes": {"from": "Hf0.5Zr0.5O2, stress-free", "the monoclinic (P2₁/c) phase's energy over the polar phase's, in meV per formula unit": {"r²SCAN+rVV10": 5.3, "PBEsol": 11.4, "LDA": 11.2, "HSE06": 8.3, "methods_agree_on_the_sign": "yes among these, but the polar phase isn't kept in r²SCAN"}, "the antipolar orthorhombic (Pbca) phase's energy over the polar phase's, in meV per formula unit": {"r²SCAN+rVV10": 52.2, "PBEsol": 46.7, "LDA": 39.6, "HSE06": 69.1, "methods_agree_on_the_sign": "yes among these, but the polar phase isn't kept in r²SCAN"}, "the tetragonal (P4₂/nmc) phase's energy over the polar phase's, in meV per formula unit": {"r²SCAN+rVV10": -92.9, "PBEsol": -86.5, "LDA": -74.8, "HSE06": -99.7, "methods_agree_on_the_sign": "yes among these, but the polar phase isn't kept in r²SCAN"}, "the polar phase's gap, in eV": {"r²SCAN+rVV10": -2.45, "PBEsol": -2.12, "LDA": -2.31, "HSE06": -2.45, "methods_agree_on_the_sign": "yes among these, but the polar phase isn't kept in r²SCAN"}, "the polar phase's last filled and first empty levels, in eV": {"HSE06": [0.09, -2.36]}}, "phases": {"polar orthorhombic (Pca2₁)": {"search": "PET-MAD relaxed 59 starts, of which 57 kept this phase, and r²SCAN+rVV10 refined 5.", "r²SCAN+rVV10": {"a_b_c_A": [5.29, 4.988, 5.035], "volume_per_cation_site_A3": 33.21, "by_element": {"Ga": {"coordination": 4.8, "bond_A": 1.96, "bader_charge_e": 2.01}, "Hf": {"coordination": 6.3, "bond_A": 2.109, "bader_charge_e": 2.73}, "Zr": {"coordination": 6.4, "bond_A": 2.128, "bader_charge_e": 2.69}, "V": {"coordination": 4.5, "bond_A": 1.809, "bader_charge_e": 2.36}, "O": {"coordination": 2.9, "bond_A": 2.056, "bader_charge_e": -1.3}}, "mean_anion_shifts_from_fluorite_A": {"tetragonal_along_a": 0.409, "polar_along_c": 0.19, "antipolar_along_c": 0.263}, "rms_shift_from_the_pure_phase_A": 0.24}, "PBEsol": {"a_b_c_A": [5.279, 4.985, 5.03]}, "LDA": {"a_b_c_A": [5.204, 4.946, 4.98]}, "gap_eV": {"r²SCAN+rVV10": 2.13, "PBEsol": 1.91, "LDA": 1.74, "HSE06": 3.27}}, "monoclinic (P2₁/c)": {"search": "PET-MAD relaxed 51 starts, of which 51 kept this phase, and r²SCAN+rVV10 refined 2.", "r²SCAN+rVV10": {"a_b_c_A": [5.344, 5.082, 5.08], "angles_deg": [90.0, 90.0, 97.9], "volume_per_cation_site_A3": 34.16, "by_element": {"Ga": {"coordination": 4.9, "bond_A": 1.948, "bader_charge_e": 2.01}, "Hf": {"coordination": 6.3, "bond_A": 2.109, "bader_charge_e": 2.72}, "Zr": {"coordination": 6.4, "bond_A": 2.122, "bader_charge_e": 2.68}, "V": {"coordination": 4.4, "bond_A": 1.806, "bader_charge_e": 2.36}, "O": {"coordination": 2.9, "bond_A": 2.052, "bader_charge_e": -1.3}}}, "r²SCAN": {"a_b_c_A": [5.364, 5.097, 5.092], "angles_deg": [90.0, 90.0, 98.0]}, "PBEsol": {"a_b_c_A": [5.328, 5.078, 5.093], "angles_deg": [90.0, 90.0, 98.3]}, "LDA": {"a_b_c_A": [5.268, 5.033, 5.058], "angles_deg": [90.0, 90.0, 98.4]}, "gap_eV": {"r²SCAN+rVV10": 2.31, "r²SCAN": 2.34, "PBEsol": 2.0, "LDA": 1.93, "HSE06": 3.47}, "last_filled_and_first_empty_levels'_shifts_from_the_polar_phase_eV": {"HSE06": [0.11, 0.32]}}, "antipolar orthorhombic (Pbca)": {"search": "PET-MAD relaxed 43 starts, of which 17 kept this phase, and r²SCAN+rVV10 refined 2.", "r²SCAN+rVV10": {"a_b_c_A": [5.195, 4.96, 5.029], "volume_per_cation_site_A3": 32.4, "by_element": {"Ga": {"coordination": 5.1, "bond_A": 1.993, "bader_charge_e": 2.02}, "Hf": {"coordination": 6.8, "bond_A": 2.128, "bader_charge_e": 2.73}, "Zr": {"coordination": 6.7, "bond_A": 2.139, "bader_charge_e": 2.69}, "V": {"coordination": 4.4, "bond_A": 1.844, "bader_charge_e": 2.33}, "O": {"coordination": 3.2, "bond_A": 2.081, "bader_charge_e": -1.3}}}, "PBEsol": {"a_b_c_A": [5.187, 4.957, 5.021]}, "LDA": {"a_b_c_A": [5.142, 4.917, 4.974]}, "gap_eV": {"r²SCAN+rVV10": 1.99, "PBEsol": 1.81, "LDA": 1.84, "HSE06": 3.14}, "last_filled_and_first_empty_levels'_shifts_from_the_polar_phase_eV": {"HSE06": [0.1, -0.03]}}, "tetragonal (P4₂/nmc)": {"search": "PET-MAD relaxed 67 starts, of which 67 kept this phase, and r²SCAN+rVV10 refined 6.", "r²SCAN+rVV10": {"a_b_c_A": [5.261, 5.021, 5.042], "volume_per_cation_site_A3": 33.3, "by_element": {"Ga": {"coordination": 4.1, "bond_A": 1.883, "bader_charge_e": 2.0}, "Hf": {"coordination": 6.3, "bond_A": 2.116, "bader_charge_e": 2.73}, "Zr": {"coordination": 6.2, "bond_A": 2.126, "bader_charge_e": 2.69}, "V": {"coordination": 4.5, "bond_A": 1.796, "bader_charge_e": 2.36}, "O": {"coordination": 2.8, "bond_A": 2.045, "bader_charge_e": -1.3}}, "rms_shift_from_the_pure_phase_A": 0.36, "share_of_Hf_and_Zr_with_eight_bonds_of_those_that_vacancies_allow": 0.38}, "r²SCAN": {"a_b_c_A": [5.296, 5.031, 5.062]}, "PBEsol": {"a_b_c_A": [5.256, 5.019, 5.043]}, "LDA": {"a_b_c_A": [5.183, 4.982, 4.994]}, "gap_eV": {"r²SCAN+rVV10": 2.52, "r²SCAN": 2.49, "PBEsol": 2.18, "LDA": 2.22, "HSE06": 3.71}, "last_filled_and_first_empty_levels'_shifts_from_the_polar_phase_eV": {"HSE06": [-0.05, 0.4]}}, "non-polar orthorhombic (Pbcn)": {"search": "PET-MAD relaxed 51 starts, of which 51 kept this phase, and r²SCAN+rVV10 refined 2.", "not_found": "In r²SCAN+rVV10 it relaxed to a structure nearer to the tetragonal phase. It ended 0.34 Å rms from the pure tetragonal phase, with 2 atoms over 0.7 Å from its sites, and 27% of the way to the polar phase. That end lies at -8.4 meV per formula unit from the polar phase."}}, "r²SCAN+rVV10_structure_of_the_polar_phase": {"cell_A": [[10.579, 0.0, 0.0], [0.0, 9.975, 0.0], [0.0, 0.0, 10.07]], "fractional_positions": {"Ga": "0.0210 0.9993 0.0002; 0.4963 0.2611 0.2729; 0.5154 0.4983 0.5095", "Hf": "0.0150 0.0020 0.4962; 0.9869 0.2363 0.7492; 0.0087 0.4992 0.5002; 0.9889 0.7521 0.2459; 0.2691 0.2420 0.5020; 0.2605 0.7287 0.4899; 0.4849 0.2409 0.7500; 0.5261 0.5120 0.9938; 0.4861 0.7440 0.2503; 0.7388 0.9990 0.7581; 0.7691 0.2465 0.9902; 0.7655 0.2334 0.5021; 0.7728 0.7454 0.9978", "Zr": "0.9928 0.2408 0.2482; 0.0204 0.5113 0.9940; 0.9809 0.7442 0.7426; 0.2387 0.0132 0.2503; 0.2321 0.0058 0.7557; 0.2695 0.2514 0.0010; 0.2395 0.5112 0.7376; 0.2672 0.7377 0.9979; 0.5181 0.0289 0.0170; 0.5108 0.0068 0.4924; 0.7393 0.0090 0.2452; 0.7322 0.5107 0.7378; 0.7520 0.7302 0.4853", "V": "0.2142 0.5030 0.2587; 0.4721 0.7683 0.7704; 0.7151 0.4873 0.2577", "O": "0.1554 0.1638 0.1395; 0.1123 0.1423 0.3813; 0.1381 0.1423 0.6289; 0.1060 0.1328 0.8836; 0.0594 0.4189 0.1814; 0.1805 0.4049 0.4111; 0.0716 0.4038 0.6680; 0.1857 0.4095 0.9183; 0.1590 0.6352 0.1321; 0.0930 0.6336 0.3746; 0.1303 0.6435 0.6201; 0.1155 0.6468 0.8710; 0.0721 0.9148 0.1641; 0.1728 0.8958 0.4122; 0.0752 0.9043 0.6670; 0.1852 0.9023 0.9221; 0.4072 0.1547 0.1429; 0.3598 0.1004 0.3880; 0.3887 0.0957 0.6343; 0.3627 0.1076 0.8881; 0.3027 0.4015 0.1678; 0.4306 0.3463 0.4264; 0.3174 0.3326 0.6792; 0.4344 0.3511 0.9207; 0.4203 0.6432 0.0947; 0.3253 0.6195 0.3266; 0.3710 0.5819 0.5857; 0.3696 0.6167 0.8542; 0.3311 0.8683 0.1548; 0.4216 0.8366 0.4245; 0.3257 0.8218 0.6829; 0.4387 0.8551 0.9090; 0.6571 0.1416 0.1186; 0.6100 0.1469 0.3704; 0.6389 0.1211 0.6238; 0.6116 0.1489 0.8756; 0.5650 0.4059 0.1775; 0.6849 0.3990 0.4064; 0.5733 0.3916 0.6605; 0.6843 0.4130 0.9165; 0.6659 0.6217 0.1261; 0.5869 0.6190 0.3691; 0.6340 0.6274 0.6090; 0.6069 0.6579 0.8637; 0.5721 0.9078 0.1755; 0.6698 0.9006 0.4189; 0.5626 0.8803 0.6834; 0.6795 0.9142 0.9333; 0.9034 0.1192 0.1094; 0.8638 0.1056 0.3700; 0.8901 0.1038 0.6187; 0.8522 0.1235 0.8587; 0.8106 0.3726 0.1753; 0.9284 0.3368 0.4246; 0.8218 0.3425 0.6679; 0.9346 0.3473 0.9223; 0.9188 0.6421 0.0984; 0.8345 0.6005 0.3407; 0.8818 0.6059 0.6075; 0.8619 0.6135 0.8623; 0.8215 0.8479 0.1717; 0.9227 0.8397 0.4213; 0.8124 0.8385 0.6664; 0.9266 0.8648 0.9097"}}, "notes_on_the_results": {"doubts": ["In r²SCAN, the polar phase relaxed to a structure nearer to the Pbcn phase. It ended 0.21 Å rms from the pure Pbcn phase, with 0 atoms over 0.7 Å from its sites, and 17% of the way to the polar phase.", "In r²SCAN, the antipolar phase distorted past our own limits for counting it as that phase. It ended 0.40 Å rms from the pure antipolar phase, with 8 atoms over 0.7 Å from its sites, and 33% of the way to the tetragonal phase.", "The cell that is listed as tetragonal is so only on average. It has distorted with the cell's own period, and only 38% of the Hf and Zr that could have eight bonds keep them. An undistorted tetragonal phase would lie higher."]}, "run_times": ["one phase's search with PET-MAD, and its r²SCAN+rVV10 relaxations in our DFT code, 20 runs (96 atoms): 184 to 1,481 s each on 8 vCPUs (AMD EPYC, AMD EPYC 9755, Intel Xeon, Intel Xeon 6975P-C).", "tighter r²SCAN+rVV10 relaxations of the phases in our DFT code, 9 runs (96 atoms): 60 to 89 s each on 8 vCPUs (AMD EPYC 9755).", "r²SCAN+rVV10 single points in our DFT code, with a search for lower electronic states and Bader charges (96 atoms): 1,532 s on 8 vCPUs (AMD EPYC 9755).", "the phases, bands and saddle relaxed again in r²SCAN, in our DFT code, with steps from PET-MAD (96 atoms): 710 s on 8 vCPUs (AMD EPYC 9755).", "tighter r²SCAN relaxations of the phases in our DFT code (96 atoms): 108 s on 8 vCPUs (AMD EPYC 9755).", "r²SCAN single points in our DFT code, with a search for lower electronic states (96 atoms): 191 s on 8 vCPUs (AMD EPYC 9755).", "the phases, bands and saddle relaxed again in PBEsol, in our DFT code, with steps from PET-MAD (96 atoms): 199 s on 8 vCPUs (AMD EPYC 9755).", "tighter PBEsol relaxations of the phases in our DFT code (96 atoms): 211 s on 8 vCPUs (AMD EPYC 9755).", "PBEsol single points in our DFT code, with a search for lower electronic states (96 atoms): 90 s on 8 vCPUs (AMD EPYC 9755).", "the phases, bands and saddle relaxed again in LDA, in our DFT code, with steps from PET-MAD (96 atoms): 294 s on 8 vCPUs (AMD EPYC 9755).", "tighter LDA relaxations of the phases in our DFT code (96 atoms): 216 s on 8 vCPUs (AMD EPYC 9755).", "LDA single points in our DFT code, with a search for lower electronic states (96 atoms): 118 s on 8 vCPUs (AMD EPYC 9755).", "HSE06 single points in our DFT code, with a search for lower electronic states (96 atoms): 45 s on one H100."]}